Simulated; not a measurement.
{"formula": "Cu5SnAs", "space_group": "P4/mmm", "property": "Bader charges", "method": {"name": "r²SCAN, with Bader's analysis of the density", "program": "our DFT code", "known_error": "In our tests on over 100 crystals, our DFT code's and VASP's mean charges of an element differed by 0.01 e in the median, and by about 0.3 e at most, in perchlorates, where our DFT code's match a calculation with all the electrons."}, "notes": ["A Bader charge is not an oxidation state: in a salt it's usually smaller, and in an alloy it also counts how the atoms share the space.", "Our own script averages the atoms' charges, and gives any maximum of the density on a bond between two like atoms of a non-metal or metalloid to those atoms.", "Electrons between the atoms, as in an electride, count as an atom's unless the density has a maximum there.", "The values leave out spin–orbit coupling.", "The remaining notes are on the crystal's structure and ground state.", "r²SCAN puts grey tin, the reference for Sn, about 0.1 eV per atom too far below white tin, the metal (against the real difference in Mehl et al., arXiv:2010.07168). So a metal's formation energy can be about 0.1 eV too high for each Sn atom, as our fit to measured intermetallics also finds, with a wide scatter. That changes its energy above the hull only where elemental Sn is a competing phase."], "values": {"mean_charges_e": {"Cu": 0.09, "Sn": 0.13, "As": -0.55}, "mean_basin_volumes_Å3": {"Cu": 13.0, "Sn": 18.8, "As": 18.0}}, "structure": {"cell": {"a": 4.008, "c": 6.342}, "sites": [["Cu", "1a", 0, 0, 0], ["Cu", "4i", 0, 0.5, 0.2805], ["Sn", "1c", 0.5, 0.5, 0], ["As", "1b", 0, 0, 0.5]], "relaxed_in": "r²SCAN", "starting_structure": "a calculated one from the Alexandria database"}, "ground_state": {"method": "r²SCAN", "program": "our DFT code", "energy_above_hull_meV_per_atom": 86, "magnetic_order": "none"}, "run_times": {"this_property": ["Our DFT code, r²SCAN single point with Bader charges (7 atoms, 864 k-points): 42 s on 4 vCPUs (Intel Xeon)."]}}